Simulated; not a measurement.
{"formula": "Na2YPuS4", "space_group": "P2/m", "property": "refractive index and optical absorption", "method": {"name": "r²SCAN by independent particles, moved to HSE06's gap, without excitons, local fields, phonons or spin–orbit coupling", "program": "dft", "known_error": "We have no test on magnets, and in our tests on 54 other crystals with direct gaps over 1.2 eV, it missed the refractive index measured below the gap by 3% on average."}, "notes": ["Spin–orbit coupling, which is left out, splits a partly filled f shell, and may change the gap and this spectrum markedly.", "The onsets share the error of HSE06's gap. We have no test on such magnets, and in our tests on four magnetic dioxides of actinides HSE06 missed the measured gap by 0.3 eV on average.", "Coordinates of k are in the reciprocal axes of the conventional cell.", "The remaining notes are on the crystal's structure and ground state.", "A partly filled 5f shell has several states in r²SCAN, and a calculation can end in one that is up to 0.1 eV per atom above the lowest, with another gap and another ranking of the magnetic orders.", "r²SCAN puts the filled 5f levels of plutonium too high and the empty ones too low, so the real gap may be much wider than r²SCAN's.", "r²SCAN can choose the wrong magnetic order, or give one to a crystal that really has none."], "caution": "Some of these results are doubtful; see the notes after them.", "structure": {"cell": {"a": 6.969, "b": 4.044, "c": 7.003, "beta": 109.44}, "sites": [["Na", "1a", 0, 0, 0], ["Na", "1e", 0.5, 0.5, 0], ["Y", "1f", 0, 0.5, 0.5], ["Pu", "1g", 0.5, 0, 0.5], ["S", "2m", 0.2387, 0, 0.7292], ["S", "2n", 0.2517, 0.5, 0.2693]], "relaxed_in": "r²SCAN", "starting_structure": "a calculated one from the Alexandria database"}, "values": {"refractive_index_at_long_wavelengths": 2.23, "electronic_permittivity": 4.99, "refractive_index_at_589_nm": 2.4, "refractive_index_at_589_nm_by_polarisation": {"nearly perpendicular to the ab plane": 2.2, "at 4° from a": 2.47, "along b": 2.52}, "birefringence_at_long_wavelengths": 0.206, "birefringence_at_589_nm": 0.327, "abbe_number": null, "onset_of_direct_absorption_at_1_per_μm_eV": 2.29, "onset_above_band_gap_eV": 0.26, "onset_of_direct_absorption_at_10_per_μm_eV": 3.22, "direct_absorption_at_589_nm_per_μm": 0.18, "efficiency_of_an_ideal_solar_cell_0.5_μm_thick_by_direct_absorption_percent": 15.3}, "ground_state": {"method": "r²SCAN", "program": "dft", "energy_above_hull_meV_per_atom": 2, "magnetic_order": "ferromagnetic", "kind_of_order_is_decided_in_this_method": false}, "notes_on_the_results": {"notes": ["Every transition is moved up by 1.23 eV, which makes the least direct gap 2.05 eV, as in HSE06. That is also its band gap, to within 0.02 eV.", "The transition across r²SCAN's least direct gap, at the zone-boundary point k = (0, 0.5, 0.5), is forbidden or nearly so: its Kane energy 2|p|²/m is under 0.01 eV. No transition at that point up to 3.0 eV higher has a mean Kane energy of 1 eV.", "Some polarisation reaches 1 per μm at 2.26 eV, and at 2.37 eV all of them do, a spread of 0.11 eV. The first polarisation lies along b and the last perpendicular to the ab plane, 90° apart.", "Up to 9 eV, the mean ε₂, smoothed by 0.1 eV, has peaks of 1.9 at 3.8 eV, 1.9 at 4.3 eV, 5.5 at 5.7 eV and 7.6 at 8.3 eV.", "Light of 589 nm lies above the direct gap, so the index there is the real part of a complex one, which we haven't tested and which can change fast with the wavelength. The mean index rises by 0.1606 from 656 to 486 nm, for an Abbe number of 8.7, which doesn't count, since the crystal absorbs at or near those wavelengths.", "Sunlight (AM1.5G) offers 13.9 mA/cm² above the band gap of 2.03 eV, of which a film 500 nm thick on a mirror, with no reflection at its front, absorbs 9.6. With only the radiative loss of a perfect absorber with that gap, a film's efficiency would be 15.3%. That is as uncertain as the absorption near the edge.", "The shift exceeds the gap that it corrects, so the strength of the absorption near the edge is uncertain. Where that absorption is strong, the index is uncertain too, even at long wavelengths. In a magnet one shift for all transitions is crude, and those within an ion's own shell, which colour many such crystals, are missing. With Pu, spin–orbit coupling could lower the edge by anything from almost nothing to about 1.2 eV, and no value from this spectrum is corrected for that. If p, d or f levels of Pu form a band edge, spin–orbit coupling mixes them, which can brighten a weak or forbidden transition, though not one that parity forbids, and can shrink the spread between polarisations. r²SCAN misplaces the f levels of Pu, so the transitions from or to them are unreliable.", "The remaining notes are on the crystal's structure and ground state.", "The ground state's moments on plutonium are the spins alone, without the orbital moments that spin–orbit coupling brings. The real moments on plutonium, and their order, may be quite different, or they may vanish.", "The magnetic order is undecided, since the lowest states are too close to rank with confidence.", "The gap depends on the order: in r²SCAN and on the same k-points, another state, with opposed spins and no net moment, has a gap that is 0.33 eV wider."]}, "run_times": {"this_property": ["HSE06 single point with band energies, 2 runs (8 atoms, 45 k-points, bands at 11 k-points, spin-polarised): 1.8 to 3.6 min each on 16 vCPUs.", "PBEsol+U single point, 2 runs (8 atoms, 18 k-points, spin-polarised): 7 to 13 s each on 4 vCPUs (Intel Xeon).", "PBEsol+U search for the lowest filling of the orbitals (8 atoms, 18 k-points, spin-polarised, light settings): 49 s on 4 vCPUs (Intel Xeon).", "r²SCAN single point with independent-particle optics, 2 runs (8 atoms, 240 k-points, spin-polarised): 46 s (1 k-point for the optics, 30 empty bands) and 2.6 min (52 empty bands, k·p interpolation between the k-points) on 16 vCPUs (Intel Xeon).", "Together these used 2.4 vCPU-hours."]}}